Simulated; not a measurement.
{"formula": "CuGaTeS", "space_group": "Cc", "property": "surface energy and band edges", "of": {"face": "(0 1 0)", "termination": "Ga, with TeS at 0.11 Å beneath it as cut"}, "method": {"name": "r²SCAN on a slab, with HSE06 for the band edges that are marked so", "program": "dft", "known_error": "In our tests on ten faces, ionisation energies were on average 0.4 eV off in HSE06 and 0.8 in r²SCAN, and up to 1.1 and 1.7 too low (MgO), and seven faces' affinities 0.3 and 0.4 eV off on average, and up to 0.9 and 1.2; the surface energy is untested."}, "notes": ["The cut breaks 4.4 Cu–Te (2.59 Å) and 4.4 Ga–S (2.34 Å) bonds per nm², for the two new faces together.", "The slab is bare and stoichiometric. A learned potential (PET-OMat) chose its cut and starting positions, from which r²SCAN relaxed it, with its middle held. A reconstruction may have been missed.", "The values leave out spin–orbit coupling.", "The remaining notes are on the crystal's structure and ground state.", "r²SCAN puts Cu's and Ag's filled d levels too high, so such a compound's gap is typically 0.6 to 1.1 eV too narrow, and can close."], "values": {"surface_energy_J_per_m2": 0.39, "ionisation_energy_eV": 4.97, "electron_affinity_eV": 4.04, "ionisation_energy_hse06_eV": 5.47, "electron_affinity_hse06_eV": 3.84, "gap_at_face_eV": 0.92, "tensile_surface_stress_averaged_over_directions_N_per_m": 0.5, "outer_atoms_move_out_from_slab_middle_A": {"Ga": -0.61}}, "structure": {"cell": {"a": 8.021, "b": 8.025, "c": 6.854, "beta": 124.91}, "sites": [["Cu", "4a", 0, 0.1517, 0], ["Ga", "4a", 0.0433, 0.3916, 0.4996], ["Te", "4a", 0.1456, 0.1189, 0.7502], ["S", "4a", 0.1524, 0.3752, 0.2495]], "relaxed_in": "r²SCAN", "starting_structure": "a calculated one from the Open Quantum Materials Database", "slab": {"atoms": 40, "thickness_A": 20.1, "surface_cell": {"a": 6.85, "b": 6.96, "gamma": 109.0}}}, "ground_state": {"method": "r²SCAN", "program": "dft", "energy_above_hull_meV_per_atom": 40, "magnetic_order": "none"}, "notes_on_the_results": {"notes": ["Another cut of this face gives 0.42 J/m²."]}, "run_times": {"this_property": ["The learned potential PET-OMat, first guess at the structure, which DFT may not use (8 atoms): 10 s on 4 vCPUs (Intel Xeon).", "The learned potential PET-OMat, screening and relaxations of candidate slabs, 3 runs (at most 128 atoms): from 64 s (1 face) to 2.9 min (13 faces) on 16 vCPUs, summing to 5.3 min.", "r²SCAN relaxation in a fixed cell, 2 runs (16 k-points, cell with vacuum, 5 steps): 42 s (24 atoms) and 78 s (40 atoms) on 16 vCPUs (AMD EPYC).", "r²SCAN relaxation in a fixed cell (24 atoms, 16 k-points, cell with vacuum, 5 steps): 4 s on one H100 GPU.", "r²SCAN single point (24 atoms, 25 k-points, cell with vacuum): 53 s on 16 vCPUs (AMD EPYC).", "r²SCAN single point, 8 runs: from 24 s (8 atoms, 175 k-points) to 2.9 min (32 atoms, 25 k-points, cell with vacuum) on 4 vCPUs, summing to 11 min.", "r²SCAN single point with band energies (40 atoms, 25 k-points, bands at 20 k-points, cell with vacuum): 96 s on 16 vCPUs (AMD EPYC).", "r²SCAN single point with band energies (8 atoms, 5×5×5 k-mesh, bands at 1 k-point): 17 s on 4 vCPUs (Intel Xeon 6975P-C).", "HSE06 single point with band energies (8 atoms, 80 k-points, bands at 4 k-points): 49 s on 16 vCPUs (AMD EPYC).", "r²SCAN single point with band energies (8 atoms, 80 k-points, bands at 1 k-point): 12 s on 4 vCPUs (AMD EPYC).", "r²SCAN single point with band energies, 3 runs (25 k-points, cell with vacuum): from 58 s (32 atoms, bands at 29 k-points) to 76 s (40 atoms, bands at 20 k-points) on 16 vCPUs (AMD EPYC), summing to 3.2 min.", "r²SCAN single point, 4 runs (24 atoms, 9 k-points, cell with vacuum): 21 to 29 s each on 4 vCPUs (AMD EPYC), summing to 1.7 min.", "r²SCAN single point, 5 runs (25 k-points, cell with vacuum): from 20 s (24 atoms) to 45 s (40 atoms) on 16 vCPUs (AMD EPYC), summing to 2.6 min.", "HSE06 single point, 4 runs (24 atoms, 9 k-points, cell with vacuum): 56 to 91 s each on 16 vCPUs (AMD EPYC), summing to 4.7 min.", "r²SCAN relaxation in a fixed cell, 5 runs (16 k-points, cell with vacuum): from 31 s (24 atoms, 5 steps) to 52 s (32 atoms, 6 steps) on 16 vCPUs (AMD EPYC), summing to 3.5 min.", "Together these used 7.4 vCPU-hours and 4 s of an H100.", "These runs were for 5 cuts of its faces together."]}}